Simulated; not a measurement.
{"material": "amorphous SiO₂/largely crystalline HfO₂ with an oxide layer of 50% Ba and 50% Po", "family": "dipole layers between amorphous silica and largely crystalline hafnia", "design": {"dopant": "Ba", "codopant": "Po", "share": 50}, "added_cations_1e14_per_cm2": {"Ba": 3.63, "Po": 3.63}, "method": "Learned potentials made this structure. NEP89 quenched the two films, and PET-MAD relaxed them, and then, with every mass set to 25 u, melted the middle of the stack at 5000 K, held it at 3200 K for 4.5 ps, cooled it to 1400 K in 9 ps and then to 100 K, and relaxed it. r²SCAN at 500 eV (PAW, Γ point, dipole correction) then relaxed it for up to 12 steps, towards 0.12 eV/Å. Atoms tagged 0 stayed where the potentials put them, and those tagged 2 moved as one body. The undoped stacks' and crystalline oxides' values were calculated beforehand in the DFT code, with the same PAW files. A threshold shift is the vacuum step of a blank, which is the same stack with a layer of HfO₂, less this stack's.", "check_against_measurements": "This method missed its check: for six elements, differences between mean shifts were 0.32 V off, where 0.25 was allowed and predicting no change gives 0.44. That supports a large change's direction, and not its size. The other quantities are unchecked. No measured shift was compared for Ba. No measured shift was compared for Po.", "limits": "There is no silicon channel, gate metal or fixed charge, and the layer was put at the interface by hand. The potentials have no explicit long-range electrostatics. PET-MAD's energies favour large dipoles more than r²SCAN's do, so it probably exaggerates differences between layers. The slab's free faces can set its gap. The melt's height is fixed by an assumed volume for each oxide, which the added thickness mostly repeats.", "note": "This is one small glass. Its step scatters from glass to glass by 0.6 to 1.2 V, depending on the layer, so only the mean of many is a prediction. A state's shares are as the DFT code divides it among the atoms, and another division would give other shares.", "zero_of_the_shifts": "The blank only adds HfO₂ to HfO₂, which should shift nothing, yet its vacuum step lies 0.26 ± 0.05 V from that of the stack with no layer, for an unknown cause. So the zero of these shifts is unsure by about that much, and those from the blank were mostly more negative than the measured ones.", "threshold_shift_of_all_cells_V": {"mean": -1.152, "standard_error": 0.073, "cells": 127, "mean_from_the_stack_with_no_layer": -0.888}, "r2SCAN": {"vacuum_step_hafnia_less_silica_eV": -0.055, "slab_gap_eV": 2.986, "highest_filled_state_shares": {"Si": 0.0, "O": 0.95, "Hf": 0.04, "Ba": 0.0, "Po": 0.0}, "lowest_empty_state_shares": {"Si": 0.05, "O": 0.46, "Hf": 0.0, "Ba": 0.0, "Po": 0.49}, "threshold_shift_V": -1.724, "largest_force_left_eV_per_angstrom": 0.06, "dopants": {"Ba": {"effective_coordination_number": 6.92, "oxygen_bond_angstrom": 2.768, "share_of_its_oxygens_on_Si": 0.44, "share_of_its_oxygens_on_Hf": 0.52}, "Po": {"effective_coordination_number": 3.66, "oxygen_bond_angstrom": 2.087, "share_of_its_oxygens_on_Si": 0.53, "share_of_its_oxygens_on_Hf": 0.27}}, "Si_O_Si_bridges": 42, "oxygens_on_one_Si": 12, "O_O_bonds": 0}, "structure_from_the_learned_potentials": {"cell_angstrom": [10.5, 10.5, 30.0], "elements": "Si O O Si O O O O O O O O O O Si O O O O Si O Si O Si O O O Si O O Si O Si Si O O O O O Si O O Si Si Si Si Si O O O O O O Si Si O O O Si Si Si Si O O O O O O Si Si O O O O O Hf O O Hf Hf O O O Hf Hf O Hf O Hf O O Hf O O O O O O O O O O Hf Hf O Hf O Hf Hf Hf O O Hf O O O O O O O O Hf O O O O O O Hf O O Hf O Hf Hf O Hf O Hf Hf Hf O O O O Ba O O O O Po O Po Ba Po O Po O Ba O O O O Ba", "tags": "01100000110010110111111101010010011001101110101111100110110000110000011012222112121222122211122222122121112111112111221112112121122211112221212211111111111111111111", "positions_angstrom": [[5.218, 5.362, 8.202], [10.2, 6.124, 10.128], [7.739, 6.793, 9.629], [4.324, 3.213, 6.313], [1.137, 1.319, 6.129], [6.629, 0.207, 6.332], [0.399, 10.289, 8.283], [4.559, 6.758, 7.643], [0.989, 3.824, 10.351], [1.31, 6.394, 12.197], [2.836, 3.386, 5.671], [2.194, 7.564, 6.859], [0.881, 8.466, 10.271], [7.838, 1.337, 8.449], [1.212, 2.464, 9.487], [8.668, 9.305, 14.213], [4.456, 1.588, 6.442], [9.056, 9.742, 9.706], [7.705, 8.376, 11.923], [1.006, 5.132, 13.226], [5.272, 5.33, 9.787], [4.668, 9.588, 9.563], [4.294, 10.46, 10.841], [5.173, 3.127, 12.979], [0.028, 6.51, 5.711], [7.266, 10.129, 16.978], [10.154, 7.907, 7.864], [1.606, 7.943, 11.666], [5.563, 3.87, 5.437], [4.366, 4.037, 7.736], [3.481, 1.162, 14.533], [4.326, 9.26, 6.491], [7.028, 4.199, 6.139], [8.888, 5.698, 9.212], [1.009, 8.885, 12.864], [3.38, 8.829, 8.855], [7.637, 2.713, 6.347], [5.899, 8.597, 9.877], [3.143, 0.742, 12.933], [1.472, 2.885, 6.408], [0.285, 8.408, 15.979], [6.746, 0.087, 13.029], [7.29, 9.096, 13.364], [0.607, 7.782, 6.541], [10.172, 4.648, 10.84], [0.201, 0.11, 6.662], [7.682, 1.412, 12.74], [5.042, 4.731, 13.098], [5.369, 10.14, 18.614], [4.391, 0.23, 15.515], [4.496, 2.481, 14.319], [1.792, 2.91, 7.999], [9.182, 0.542, 6.35], [6.84, 7.62, 10.756], [8.817, 0.895, 9.711], [9.522, 5.233, 7.76], [4.4, 2.593, 11.62], [2.261, 1.589, 10.432], [10.381, 8.952, 9.096], [7.81, 1.194, 6.847], [5.103, 0.162, 6.883], [3.623, 8.076, 7.43], [10.242, 1.755, 9.614], [8.252, 1.267, 11.183], [5.194, 0.178, 8.491], [0.514, 9.245, 5.827], [6.644, 5.122, 7.434], [0.252, 3.848, 5.935], [9.777, 5.136, 6.173], [3.546, 1.235, 11.422], [8.746, 4.274, 10.084], [8.309, 4.967, 5.451], [0.191, 1.855, 20.714], [5.412, 8.496, 22.738], [5.413, 5.777, 22.554], [1.915, 7.032, 24.135], [1.914, 5.778, 22.554], [6.26, 7.598, 17.364], [8.758, 6.167, 20.402], [5.41, 1.776, 24.127], [7.169, 9.864, 20.756], [3.66, 0.483, 24.492], [3.63, 9.864, 20.935], [7.161, 9.614, 23.024], [0.162, 4.369, 23.041], [1.909, 3.251, 22.745], [7.302, 8.89, 18.6], [7.159, 2.924, 24.561], [8.909, 1.776, 24.13], [8.912, 3.255, 22.748], [1.89, 2.172, 18.922], [3.631, 3.312, 19.231], [9.056, 2.316, 18.929], [7.161, 8.178, 24.557], [1.905, 0.528, 22.54], [8.916, 5.783, 22.56], [8.909, 0.529, 22.541], [1.914, 8.498, 22.737], [0.053, 7.189, 20.769], [0.16, 2.923, 24.563], [5.41, 0.526, 22.54], [5.866, 6.796, 11.776], [3.662, 4.366, 23.034], [1.93, 0.668, 20.374], [0.154, 4.656, 20.779], [5.37, 5.904, 20.436], [3.663, 8.18, 24.556], [1.937, 6.099, 20.316], [7.265, 3.397, 18.905], [0.304, 3.352, 19.228], [6.703, 2.699, 12.806], [5.436, 4.482, 18.954], [5.413, 7.03, 24.136], [1.407, 7.204, 18.66], [3.779, 6.991, 19.999], [6.98, 2.448, 17.17], [7.159, 0.482, 24.496], [3.665, 5.735, 24.509], [6.88, 1.869, 20.158], [8.848, 1.58, 13.804], [3.827, 1.835, 20.533], [3.663, 9.615, 23.02], [6.946, 7.181, 20.141], [3.668, 4.599, 20.953], [7.163, 5.735, 24.514], [8.779, 4.953, 18.704], [8.913, 8.501, 22.746], [0.131, 9.887, 20.955], [8.903, 0.855, 20.419], [5.412, 3.25, 22.742], [0.17, 5.736, 24.517], [1.909, 1.776, 24.128], [2.087, 4.658, 18.884], [5.319, 0.44, 20.481], [5.665, 0.916, 16.98], [1.625, 9.946, 18.835], [0.164, 9.617, 23.022], [0.157, 0.482, 24.497], [8.915, 7.033, 24.142], [0.141, 8.648, 19.327], [7.162, 4.369, 23.039], [9.068, 10.061, 18.882], [3.66, 2.924, 24.557], [0.167, 8.179, 24.556], [2.101, 3.996, 13.254], [2.684, 4.09, 15.869], [3.226, 7.837, 11.464], [10.136, 4.527, 12.458], [4.173, 6.44, 15.859], [2.057, 1.575, 15.115], [6.136, 6.65, 15.579], [7.284, 4.651, 20.87], [4.138, 5.826, 11.498], [9.385, 0.938, 16.406], [9.997, 5.869, 17.072], [4.351, 2.273, 17.692], [10.14, 7.81, 14.236], [0.75, 5.708, 14.723], [3.368, 8.416, 17.542], [8.982, 7.55, 18.649], [6.207, 8.264, 14.252], [8.57, 6.178, 15.698], [0.105, 3.85, 17.115], [0.615, 1.711, 12.885]]}, "structure_after_r2SCAN": {"cell_angstrom": [10.5, 10.5, 30.0], "elements": "Si O O Si O O O O O O O O O O Si O O O O Si O Si O Si O O O Si O O Si O Si Si O O O O O Si O O Si Si Si Si Si O O O O O O Si Si O O O Si Si Si Si O O O O O O Si Si O O O O O Hf O O Hf Hf O O O Hf Hf O Hf O Hf O O Hf O O O O O O O O O O Hf Hf O Hf O Hf Hf Hf O O Hf O O O O O O O O Hf O O O O O O Hf O O Hf O Hf Hf O Hf O Hf Hf Hf O O O O Ba O O O O Po O Po Ba Po O Po O Ba O O O O Ba", "tags": "01100000110010110111111101010010011001101110101111100110110000110000011012222112121222122211122222122121112111112111221112112121122211112221212211111111111111111111", "positions_angstrom": [[5.218, 5.362, 8.202], [10.155, 6.165, 10.085], [7.692, 6.801, 9.569], [4.324, 3.213, 6.313], [1.137, 1.319, 6.129], [6.629, 0.207, 6.332], [0.399, 10.289, 8.283], [4.559, 6.758, 7.643], [0.922, 3.835, 10.335], [1.317, 6.478, 12.092], [2.836, 3.386, 5.671], [2.194, 7.564, 6.859], [0.917, 8.485, 10.228], [7.838, 1.337, 8.449], [1.163, 2.485, 9.457], [8.591, 9.408, 14.064], [4.456, 1.588, 6.442], [9.061, 9.742, 9.707], [7.68, 8.425, 11.833], [0.977, 5.263, 13.141], [5.211, 5.32, 9.781], [4.652, 9.595, 9.559], [4.276, 10.492, 10.813], [5.079, 3.141, 12.884], [0.028, 6.51, 5.711], [7.135, 10.129, 16.533], [10.154, 7.907, 7.864], [1.654, 8.043, 11.646], [5.563, 3.87, 5.437], [4.366, 4.037, 7.736], [3.323, 1.158, 14.384], [4.326, 9.26, 6.491], [7.028, 4.199, 6.139], [8.847, 5.712, 9.182], [1.063, 9.003, 12.797], [3.38, 8.829, 8.855], [7.637, 2.713, 6.347], [5.858, 8.576, 9.849], [2.99, 0.774, 12.8], [1.472, 2.885, 6.408], [0.204, 8.689, 15.804], [6.646, 0.159, 12.905], [7.212, 9.172, 13.247], [0.607, 7.782, 6.541], [10.124, 4.698, 10.812], [0.201, 0.11, 6.662], [7.592, 1.476, 12.636], [4.931, 4.736, 13.05], [5.237, 10.13, 18.161], [4.184, 0.123, 15.264], [4.429, 2.425, 14.204], [1.792, 2.91, 7.999], [9.182, 0.542, 6.35], [6.815, 7.616, 10.72], [8.81, 0.89, 9.685], [9.522, 5.233, 7.76], [4.296, 2.634, 11.526], [2.202, 1.579, 10.344], [10.381, 8.952, 9.096], [7.81, 1.194, 6.847], [5.103, 0.162, 6.883], [3.623, 8.076, 7.43], [10.205, 1.774, 9.563], [8.213, 1.301, 11.118], [5.194, 0.178, 8.491], [0.514, 9.245, 5.827], [6.644, 5.122, 7.434], [0.252, 3.848, 5.935], [9.777, 5.136, 6.173], [3.473, 1.258, 11.332], [8.702, 4.303, 10.065], [8.309, 4.967, 5.451], [0.025, 1.882, 20.232], [5.227, 8.535, 22.234], [5.228, 5.816, 22.049], [1.73, 7.071, 23.631], [1.729, 5.817, 22.049], [6.046, 7.58, 17.027], [8.576, 6.208, 19.936], [5.225, 1.815, 23.623], [6.988, 9.917, 20.262], [3.475, 0.522, 23.987], [3.444, 9.894, 20.412], [6.976, 9.653, 22.52], [-0.023, 4.408, 22.537], [1.724, 3.29, 22.241], [7.128, 8.932, 18.196], [6.974, 2.962, 24.057], [8.724, 1.815, 23.625], [8.727, 3.294, 22.244], [1.75, 2.177, 18.451], [3.47, 3.318, 18.841], [8.866, 2.375, 18.494], [6.976, 8.217, 24.053], [1.72, 0.567, 22.036], [8.731, 5.821, 22.055], [8.724, 0.568, 22.036], [1.729, 8.537, 22.233], [-0.098, 7.231, 20.267], [-0.025, 2.962, 24.058], [5.225, 0.564, 22.035], [5.885, 6.754, 11.744], [3.477, 4.405, 22.53], [1.755, 0.667, 19.896], [-0.045, 4.697, 20.269], [5.189, 5.968, 19.938], [3.478, 8.219, 24.052], [1.767, 6.129, 19.829], [7.064, 3.445, 18.417], [0.152, 3.35, 18.779], [6.615, 2.763, 12.67], [5.238, 4.552, 18.441], [5.228, 7.069, 23.632], [1.188, 7.16, 18.117], [3.582, 7.037, 19.484], [6.852, 2.505, 16.671], [6.974, 0.521, 23.992], [3.48, 5.774, 24.004], [6.67, 1.912, 19.653], [8.755, 1.678, 13.685], [3.625, 1.883, 20.162], [3.478, 9.654, 22.516], [6.778, 7.235, 19.718], [3.499, 4.666, 20.461], [6.978, 5.774, 24.01], [8.546, 5.005, 18.199], [8.728, 8.54, 22.242], [-0.039, 9.915, 20.446], [8.718, 0.895, 19.95], [5.227, 3.289, 22.238], [-0.015, 5.774, 24.013], [1.724, 1.815, 23.624], [1.921, 4.659, 18.418], [5.124, 0.5, 19.993], [5.586, 0.92, 16.557], [1.446, 9.963, 18.333], [-0.021, 9.655, 22.518], [-0.028, 0.52, 23.993], [8.73, 7.072, 23.638], [-0.034, 8.674, 18.809], [6.977, 4.408, 22.535], [8.902, 10.1, 18.425], [3.475, 2.963, 24.053], [-0.018, 8.218, 24.051], [2.044, 4.101, 13.138], [2.673, 4.168, 15.687], [3.272, 7.885, 11.443], [10.082, 4.655, 12.426], [4.037, 6.515, 15.349], [1.928, 1.656, 14.954], [5.999, 6.654, 15.263], [7.09, 4.694, 20.361], [4.117, 5.88, 11.468], [9.348, 0.972, 16.139], [9.886, 5.864, 16.71], [4.29, 2.219, 17.395], [10.055, 7.95, 14.133], [0.749, 5.883, 14.615], [3.195, 8.491, 17.067], [8.794, 7.574, 18.193], [6.102, 8.332, 14.069], [8.592, 6.48, 15.237], [-0.074, 3.854, 16.659], [0.519, 1.83, 12.782]]}, "run_times": ["melt and quench of 2 cells with the learned potential PET-MAD, 64 runs (164 atoms): 2,503 to 6,316 s each on 4 vCPUs (AMD EPYC, Intel Xeon).", "r²SCAN relaxation, 127 runs (164 atoms): 469 to 2,619 s each on 16 vCPUs (AMD EPYC, Intel Xeon).", "HSE06 single point, 4 runs (164 atoms): 750 to 1,124 s each on 16 vCPUs (AMD EPYC, Intel Xeon)."]}